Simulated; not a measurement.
{"formula": "VRuRh2", "space_group": "P4/mmm", "property": "plasma frequency and Fermi velocity", "method": {"name": "r²SCAN", "program": "The DFT code and BoltzTraP2 26.3.1", "known_error": "In our tests on 28 metals, its plasma frequencies missed the measured ones by 13% in the median and were mostly too high, most of all in the magnets Fe and FeSn, at 1.7 and 2.6 times the measured."}, "notes": ["BoltzTraP2 interpolated the bands from 810 irreducible k-points. The sums over the Fermi surface are at 300 K, without spin–orbit coupling. The plasma frequency is Drude's, unscreened. All electrons are taken to have one mean free path λ, which isn't calculated. Correlations that make electrons heavier are left out."], "structure": {"cell": {"a": 3.756, "c": 3.805}, "sites": [["V", "1a", 0, 0, 0], ["Ru", "1c", 0.5, 0.5, 0], ["Rh", "2e", 0, 0.5, 0.5]], "relaxed_in": "r²SCAN", "starting_structure": "a calculated one from the Alexandria database"}, "values": {"plasma_frequency_eV": 6.27, "rms_fermi_velocity_1e5_m_per_s": 4.95, "resistivity_times_mean_free_path_1e-16_ohm_m2": 6.84, "lowest_plasma_frequency_eV": 5.94, "highest_plasma_frequency_eV": 6.87, "resistivity_times_mean_free_path_along_best_axis_1e-16_ohm_m2": 6.21, "resistivity_times_mean_free_path_along_worst_axis_1e-16_ohm_m2": 7.21}, "ground_state": {"method": "r²SCAN", "program": "dft", "energy_above_hull_meV_per_atom": 33, "magnetic_order": "none"}, "notes_on_the_results": {"notes": ["The plasma frequency is 5.94 eV in the ab plane and 6.87 along c, with a root mean square of 6.27. On their own k-mesh, these sums have 0.82 states per eV and atom at the Fermi level.", "The resistivity times λ is 7.21 × 10⁻¹⁶ Ω m² in the ab plane and 6.21 along c, with a harmonic mean of 6.84."]}, "run_times": {"this_property": ["r²SCAN single point with band energies, 5 runs (4 atoms, 810 k-points): from 8 s (bands at 135 k-points) to 17 s (bands at 810 k-points) on 4 vCPUs (AMD EPYC), summing to 54 s.", "BoltzTraP2, band interpolation and Boltzmann transport, 3 runs (4 atoms, 8 bands): from 10 s (336 irreducible k-points) to 15 s (810 irreducible k-points) on 4 vCPUs (Intel Xeon), summing to 36 s.", "Together these used 6.0 vCPU-minutes."]}}